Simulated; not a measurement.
{"formula": "CoNi5Pd2", "space_group": "Immm", "property": "orbital make-up of the electronic states", "method": {"name": "r²SCAN, with Löwdin's projections of the states", "program": "our DFT code", "known_error": "In our tests on 61 crystals, our DFT code and VASP agreed within 0.05 eV on a centre and 1 point on a share nine times in ten, but another choice of orbitals often changes a share by 10 to 60% of itself, and typically moves a centre by 0.1 eV, or by 0.3 for an early metal's d and 0.7 for a metal's p."}, "notes": ["Our DFT code projects the states on free atoms' orbitals, made orthogonal by Löwdin's method, and our own script averages over energy, so counts and shares are approximate.", "A shell's centre is the mean energy of the middle 80% of its filled states, over all its element's atoms, and its marks are the means around their 10% and 90% points. Its count includes its share of the bonds, so a formally empty shell has one too.", "Energies are from the Fermi level, and states are counted down to −12 eV. A shell may have gaps between its marks, so its centre is a mean and needn't be a level. Weight in a distant band can pull a mark far out, and the centre too.", "Densities of states are of both spins, and are converged to about 5%, except beside narrow peaks and in dips. Those at the Fermi level are averaged over about 0.1 eV, so beside a steep edge they take in its tail.", "The rest of the states lies in shells that aren't named, such as most elements' outer s, or in no orbital, as between the atoms. Most metals' empty p shells aren't projected on, so their neighbours' counts and shares take in part of that weight.", "The remaining notes are on the crystal's structure and ground state.", "r²SCAN puts the magnetic metals Cr, Fe and Co too low in energy beside many of their compounds, so one that has been made can seem unstable, most of all where that element is among its competing phases.", "r²SCAN can give a metal moments that are too large, or that the real one lacks, and can choose the wrong order."], "structure": {"cell": {"a": 2.569, "b": 4.945, "c": 14.993}, "sites": [["Co", "2a", 0, 0, 0], ["Ni", "2d", 0.5, 0, 0.5], ["Ni", "8l", 0, 0.2505, 0.3894], ["Pd", "4j", 0.5, 0, 0.261]], "relaxed_in": "r²SCAN", "starting_structure": "a calculated one from the Alexandria database"}, "values": {"filled_shells": {"Co 3d": {"electrons_per_atom": 7.7, "centre_eV": -3.16, "lower_mark_eV": -5.1, "upper_mark_eV": -0.9}, "Ni 3d": {"electrons_per_atom": 8.8, "centre_eV": -2.2, "lower_mark_eV": -4.2, "upper_mark_eV": -0.7}, "Pd 4d": {"electrons_per_atom": 9.3, "centre_eV": -3.09, "lower_mark_eV": -5.1, "upper_mark_eV": -0.8}}, "states_at_the_fermi_level_per_eV_per_atom": 0.87, "mean_states_per_eV_per_atom_in_ranges_from_the_fermi_level": {"−1.5 to 0 eV": 1.75, "−0.3 to 0 eV": 1.04, "0 to 0.3 eV": 0.98, "0 to 1.5 eV": 0.72}, "shares_at_the_fermi_level_percent": {"Ni 3d": 61, "Pd 4d": 15, "Co 3d": 13, "the rest": 11}, "states_at_the_fermi_level_per_eV_per_atom_of_its_element": {"Co 3d": 0.93, "Ni 3d": 0.85, "Pd 4d": 0.52}}, "ground_state": {"method": "r²SCAN", "program": "our DFT code", "energy_above_hull_meV_per_atom": 88, "magnetic_order": "ferromagnetic"}, "notes_on_the_results": {"notes": ["Within 1.5 eV of the Fermi level the density of states, per eV and atom and averaged over about 0.1 eV, is highest (2.47) at −1.20 eV. Within 1.5 eV of the Fermi level it is lowest (0.29) at the upper end of that range."]}, "run_times": {"this_property": ["Our DFT code, r²SCAN single point with density of states (8 atoms, 14×14×14 k-mesh, 26×26×26 k-mesh for the density of states, spin-polarised): 8.3 min on 16 vCPUs (Intel Xeon)."]}}